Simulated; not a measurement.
{"material": "amorphous Ta₆₄Ti₁₃Zr₁₂Si₁₁ oxide", "family": "amorphous high-κ oxides", "design": {"base": "Ta", "second": "Zr", "second_percent": 12, "third": "Ti", "third_percent": 13, "fourth": "Si", "fourth_percent": 11, "nitrogen": 0}, "nominal_atomic_percent": {"O": 69.88, "Si": 3.31, "Ta": 19.28, "Ti": 3.92, "Zr": 3.61}, "method": "One cell of this glass, which learned potentials quenched from the melt and DFT then relaxed. One cell's values scatter about the glass's. Springs kept the hot anions from pairing. So fast a quench leaves more disorder than a real glass has, and the composition may really crystallise or unmix. VASP then calculated the cells in r²SCAN+rVV10 at one k-point, without spin. A cell counts as relaxed if no force is over 0.15 eV/Å. A learned potential proposes how the ions follow a strain or a field, and directions in which it slides are pinned. That can leave one cell's modulus a fifth too high. The moduli are Voigt's averages, an upper bound. Neighbours are counted within 1.32 times the cation's usual distance to its three nearest anions, and their means are over the cations. The mean bond length averages each kind of bond's median. The formation energy is from the elements' crystals and molecules, whose runs had their own cutoff and k-meshes, with no correction. The electrons' responses are plain r²SCAN's. The spectrum is of independent electrons on a finer mesh, with the empty bands raised by HSE06's shift. Tauc's line is fitted where α is 30,000 to 200,000 per cm, and no gap is given where it ends well below the cells' lowest transitions. The index is at 633 nm, from ε∞ in a finite field, with that spectrum's dispersion.", "check_against_measurements": {"summary": "Against measurements on dense films and bulk glasses of oxides and oxynitrides, this method's mean error, and its root-mean-square error in a change, were: density 1% low and 5% (45 cases); Young's modulus 18% low and 21% (29 cases); index 1% high and 3% (34 cases); dielectric constant κ 3% low and 37% (76 cases); Tauc gap 13% low and 23% (31 cases, and 1 with no value). Over amorphous materials of all sorts, they were 1% high and 2% for 50 bond lengths, and 1% high and 13% for 53 coordination numbers. No formation energy or thermal conductivity was compared.", "properties": {"density": {"bar": "met", "least_change_taken_as_resolved": "12%"}, "Young's modulus": {"bar": "missed, with an error in a change of 21% (23% among films), against a bar of 11% and 64% for predicting no change", "least_change_taken_as_resolved": "26%"}, "refractive index": {"bar": "missed, with an error in a change of 4.1% among films, against a bar of 3.5% and 19% for predicting no change", "least_change_taken_as_resolved": "7%"}, "dielectric constant κ": {"bar": "missed, with an error in a change of 37% (45% among films), against a bar of 15% and 90% for predicting no change", "least_change_taken_as_resolved": "57%"}, "Tauc gap": {"bar": "missed, with an error in a change of 23%, against a bar of 9% and 39% for predicting no change", "least_change_taken_as_resolved": "26%"}, "mean bond length": {"bar": "missed, with an error in a change of 2.7% among films, against a bar of 2% and 22% for predicting no change", "least_change_taken_as_resolved": "4%"}, "mean coordination number": {"bar": "missed, with an error in a change of 13% (15% among films), against a bar of 10% and 69% for predicting no change", "least_change_taken_as_resolved": "17%"}}}, "atoms_in_the_cell": {"O": 72, "Si": 4, "Ta": 20, "Ti": 4, "Zr": 3}, "density_g_per_cm3": 6.202, "youngs_modulus_gpa": 97.699, "mean_coordination": 5.452, "mean_bond_length_angstrom": 1.933, "formation_energy_ev_per_atom": -3.101, "static_dielectric_constant": 15.672, "refractive_index": 2.053, "tauc_gap_ev": 4.624, "bulk_modulus_gpa": 69.0, "shear_modulus_gpa": 38.647, "electronic_dielectric_constant": 4.048, "hse06_gap_between_levels_at_gamma_ev": 4.669, "failures": [], "structure_from_the_learned_potential": {"cubic_cell_side_angstrom": 11.349, "positions_angstrom": {"O": [[10.106, 5.487, 4.325], [2.55, 7.704, 7.985], [6.301, 7.573, 3.984], [4.551, 5.99, 6.908], [1.247, 0.382, 10.037], [10.895, 1.16, 0.961], [1.569, 2.494, 0.28], [3.435, 8.653, 5.445], [3.666, 9.138, 2.777], [4.608, 0.186, 1.711], [9.86, 3.899, 10.323], [1.301, 10.2, 3.596], [7.324, 5.175, 3.497], [9.066, 1.201, 10.095], [10.747, 3.65, 2.231], [1.513, 5.264, 6.816], [6.987, 9.647, 9.16], [0.019, 1.348, 3.5], [8.01, 8.124, 1.268], [3.849, 2.58, 10.055], [7.608, 3.272, 9.733], [9.534, 7.113, 6.543], [3.522, 10.425, 10.3], [5.634, 9.923, 6.025], [0.899, 7.419, 5.201], [1.383, 4.013, 9.35], [10.298, 4.127, 7.763], [10.093, 10.307, 2.352], [0.182, 6.77, 8.932], [6.098, 9.98, 0.276], [8.724, 5.318, 1.456], [2.396, 1.49, 2.74], [3.83, 5.124, 0.675], [5.765, 6.684, 1.558], [6.336, 4.32, 0.196], [4.696, 4.386, 3.404], [9.066, 7.901, 9.063], [0.214, 0.065, 6.007], [3.679, 11.126, 4.57], [7.008, 11.337, 7.453], [10.262, 9.298, 4.954], [10.659, 8.074, 0.125], [2.327, 10.38, 7.604], [8.573, 2.525, 1.001], [5.674, 3.003, 8.168], [6.199, 4.089, 5.909], [5.974, 1.35, 11.041], [6.77, 7.181, 10.517], [7.448, 6.028, 7.801], [4.795, 9.469, 8.091], [5.222, 5.007, 9.45], [6.211, 2.229, 2.751], [2.242, 6.85, 1.89], [11.29, 7.827, 2.856], [6.419, 10.58, 3.642], [8.998, 10.077, 11.259], [1.864, 4.013, 2.589], [4.57, 0.852, 7.03], [3.1, 6.372, 4.169], [1.938, 10.636, 1.079], [1.874, 1.636, 8.009], [4.124, 7.489, 10.356], [7.46, 0.329, 1.573], [6.432, 1.68, 5.117], [7.382, 8.521, 7.031], [8.949, 7.619, 3.38], [8.354, 2.96, 3.892], [1.509, 9.057, 10.206], [11.042, 9.91, 8.557], [10.65, 1.438, 8.223], [9.012, 0.316, 4.261], [8.095, 2.407, 7.374]], "Si": [[5.947, 0.164, 0.816], [8.364, 7.398, 7.634], [2.002, 10.534, 10.843], [6.45, 9.774, 7.568]], "Ta": [[2.991, 11.098, 2.681], [5.898, 4.961, 7.559], [10.929, 8.341, 9.624], [2.051, 2.336, 9.793], [0.628, 0.151, 7.835], [9.281, 4.388, 3.089], [0.81, 2.376, 2.02], [7.342, 0.809, 3.607], [5.74, 3.06, 10.178], [7.433, 8.958, 10.79], [10.906, 11.032, 4.222], [9.849, 8.57, 1.813], [6.274, 3.629, 4.016], [3.82, 10.654, 6.434], [5.258, 6.099, 11.172], [10.365, 7.435, 4.837], [3.154, 5.286, 2.472], [9.209, 0.682, 0.463], [3.396, 8.771, 9.233], [9.35, 2.736, 8.724]], "Ti": [[0.436, 5.05, 8.193], [6.439, 1.603, 6.973], [8.441, 4.015, 0.071], [7.237, 6.878, 2.645]], "Zr": [[1.962, 8.073, 3.424], [5.133, 9.098, 4.203], [2.741, 6.747, 6.202]]}}, "structure_relaxed_by_dft": {"cubic_cell_side_angstrom": 11.272, "positions_angstrom": {"O": [[10.058, 5.413, 4.354], [2.5, 7.626, 7.941], [6.301, 7.463, 4.008], [4.563, 5.97, 6.863], [1.191, 0.392, 9.969], [10.802, 1.168, 0.972], [1.529, 2.509, 0.282], [3.402, 8.63, 5.436], [3.659, 9.101, 2.763], [4.587, 0.179, 1.655], [9.831, 3.93, 10.233], [1.299, 10.158, 3.574], [7.253, 5.093, 3.499], [8.984, 1.202, 9.972], [10.627, 3.675, 2.138], [1.525, 5.189, 6.728], [6.929, 9.604, 9.088], [0.013, 1.378, 3.501], [7.926, 8.078, 1.277], [3.823, 2.579, 10.07], [7.577, 3.329, 9.651], [9.516, 7.061, 6.557], [3.488, 10.39, 10.241], [5.602, 9.887, 5.962], [0.918, 7.365, 5.181], [1.378, 4.02, 9.275], [10.202, 4.157, 7.639], [10.038, 10.242, 2.343], [0.149, 6.747, 8.828], [6.094, 9.837, 0.254], [8.616, 5.342, 1.485], [2.412, 1.539, 2.705], [3.759, 5.056, 0.636], [5.657, 6.646, 1.584], [6.28, 4.288, 0.227], [4.622, 4.308, 3.372], [8.948, 7.864, 9.063], [0.257, 0.066, 5.962], [3.64, 11.106, 4.545], [7.011, 0.008, 7.366], [10.186, 9.235, 4.953], [10.598, 7.91, 0.152], [2.321, 10.278, 7.628], [8.495, 2.531, 0.957], [5.606, 2.95, 8.149], [6.119, 3.968, 5.892], [5.993, 1.266, 10.894], [6.768, 7.058, 10.452], [7.433, 5.956, 7.77], [4.766, 9.407, 8.015], [5.179, 4.962, 9.393], [6.18, 2.183, 2.673], [2.215, 6.839, 1.852], [11.21, 7.773, 2.868], [6.376, 10.432, 3.56], [9.021, 9.956, 11.157], [1.795, 4.043, 2.639], [4.554, 0.845, 7.012], [3.149, 6.386, 4.119], [1.885, 10.584, 1.096], [1.924, 1.617, 7.947], [4.115, 7.475, 10.283], [7.432, 0.288, 1.531], [6.323, 1.614, 5.038], [7.331, 8.453, 6.971], [8.887, 7.541, 3.368], [8.3, 2.885, 3.878], [1.471, 9.005, 10.161], [10.928, 9.855, 8.494], [10.612, 1.494, 8.158], [8.94, 0.299, 4.27], [8.032, 2.443, 7.276]], "Si": [[5.922, 0.098, 0.763], [8.31, 7.341, 7.604], [1.967, 10.487, 10.786], [6.421, 9.728, 7.494]], "Ta": [[2.981, 11.058, 2.667], [5.876, 4.902, 7.527], [10.849, 8.296, 9.586], [2.034, 2.338, 9.729], [0.627, 0.158, 7.797], [9.191, 4.351, 3.108], [0.785, 2.405, 2.029], [7.28, 0.763, 3.562], [5.712, 3.011, 10.138], [7.449, 8.834, 10.662], [10.821, 10.954, 4.198], [9.774, 8.5, 1.799], [6.195, 3.546, 3.984], [3.775, 10.586, 6.387], [5.198, 6.061, 11.099], [10.308, 7.368, 4.827], [3.123, 5.268, 2.438], [9.139, 0.687, 0.425], [3.354, 8.746, 9.148], [9.283, 2.774, 8.634]], "Ti": [[0.432, 5.027, 8.098], [6.38, 1.613, 6.913], [8.41, 4.052, 0.062], [7.19, 6.799, 2.615]], "Zr": [[1.952, 8.045, 3.4], [5.117, 8.975, 4.186], [2.744, 6.688, 6.174]]}}, "run_times": ["melt and quench on the learned potential PET-MAD-S 1.6 (with VASP's single points, to correct its pressure), 6 runs (96 to 103 atoms): 8,148 to 10,042 s each on 4 vCPUs (AMD EPYC).", "r²SCAN+rVV10 relaxation in VASP, 6 runs (96 to 103 atoms): 661 to 2,785 s each on 16 vCPUs (AMD EPYC).", "r²SCAN response to a field in VASP, 4 runs (96 to 103 atoms): 1,202 to 3,145 s each on 16 vCPUs (AMD EPYC, Intel Xeon).", "r²SCAN+rVV10 force constants in VASP, 4 runs (96 to 103 atoms): 461 to 977 s each on 16 vCPUs (AMD EPYC, Intel Xeon).", "r²SCAN+rVV10 elastic constants in VASP, 6 runs (96 to 103 atoms): 954 to 2,408 s each on 16 vCPUs (AMD EPYC).", "HSE06 levels in VASP, 4 runs (96 to 103 atoms): 200 to 429 s each on 16 vCPUs (AMD EPYC, Intel Xeon).", "r²SCAN optical spectrum in VASP, 4 runs (96 to 103 atoms): 536 to 1,456 s each on 16 vCPUs (AMD EPYC, Intel Xeon)."]}